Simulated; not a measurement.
{"formula": "LaMg10Pd2", "space_group": "Fmmm", "property": "Bader charges", "method": {"name": "r²SCAN, with Bader's analysis of the density", "program": "our DFT code", "known_error": "In our tests on over 100 crystals, our DFT code's and VASP's mean charges of an element differed by 0.01 e in the median, and by about 0.3 e at most, in perchlorates, where our DFT code's match a calculation with all the electrons."}, "notes": ["A Bader charge is not an oxidation state: in a salt it's usually smaller, and in an alloy it also counts how the atoms share the space.", "Our own script averages the atoms' charges, and gives any maximum of the density on a bond between two like atoms of a non-metal or metalloid to those atoms.", "Electrons between the atoms, as in an electride, count as an atom's unless the density has a maximum there."], "caution": "Some of these results are doubtful; see the notes after them.", "values": {"mean_charges_e": {"La": 1.09, "Mg": null, "Pd": -3.3}, "mean_basin_volumes_Å3": {"La": 28.8, "Mg": 14.3, "Pd": 44.0}, "electrons_outside_the_atoms_per_formula_unit": null}, "structure": {"cell": {"a": 5.716, "b": 13.765, "c": 14.478}, "sites": [["La", "4a", 0, 0, 0], ["Mg", "8e", 0.25, 0.25, 0], ["Mg", "16m", 0, 0.1032, 0.3813], ["Mg", "16m", 0, 0.1599, 0.1818], ["Pd", "8d", 0.25, 0, 0.25]], "relaxed_in": "r²SCAN", "starting_structure": "a calculated one from the Alexandria database"}, "ground_state": {"method": "r²SCAN", "program": "our DFT code", "energy_above_hull_meV_per_atom": 39, "magnetic_order": "none"}, "notes_on_the_results": {"notes": ["The density has maxima away from the nuclei, whose 2.56 electrons per formula unit belong to no atom.", "Some are so faint that a small change of the density could remove them. Mg has +0.81 e with them and about +0.55 without, so its charge is not settled.", "The basins leave out 9% of the cell, where the density is under 0.001 electrons per bohr³ or belongs to no atom."]}, "run_times": {"this_property": ["Our DFT code, r²SCAN single point with Bader charges (13 atoms, 320 k-points): 19 s on 16 vCPUs (AMD EPYC)."]}}